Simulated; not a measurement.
{"material": "amorphous SiO₂/largely crystalline HfO₂ with an oxide layer of 75% Mg and 25% Sc", "family": "dipole layers between amorphous silica and largely crystalline hafnia", "design": {"dopant": "Mg", "codopant": "Sc", "share": 25}, "added_cations_1e14_per_cm2": {"Mg": 5.44, "Sc": 1.81}, "method": "Learned potentials made this structure. NEP89 quenched the two films, and PET-MAD relaxed them, and then, with every mass set to 25 u, melted the middle of the stack at 5000 K, held it at 3200 K for 4.5 ps, cooled it to 1400 K in 9 ps and then to 100 K, and relaxed it. r²SCAN at 500 eV (PAW, Γ point, dipole correction) then relaxed it for up to 12 steps, towards 0.12 eV/Å. Atoms tagged 0 stayed where the potentials put them, and those tagged 2 moved as one body. The undoped stacks' and crystalline oxides' values were calculated beforehand in the DFT code, with the same PAW files. A threshold shift is the vacuum step of a blank, which is the same stack with a layer of HfO₂, less this stack's.", "check_against_measurements": "This method missed its check: for six elements, differences between mean shifts were 0.32 V off, where 0.25 was allowed and predicting no change gives 0.44. That supports a large change's direction, and not its size. The other quantities are unchecked. Measured with Sc alone, in other stacks: −0.05 V for a whole film of its oxide, with fixed charge taken out (Adachi et al., ECS Transactions 11(4), 157, 2007).", "limits": "There is no silicon channel, gate metal or fixed charge, and the layer was put at the interface by hand. The potentials have no explicit long-range electrostatics. PET-MAD's energies favour large dipoles more than r²SCAN's do, so it probably exaggerates differences between layers. The slab's free faces can set its gap. The melt's height is fixed by an assumed volume for each oxide, which the added thickness mostly repeats.", "note": "This is one small glass. Its step scatters from glass to glass by 0.6 to 1.2 V, depending on the layer, so only the mean of many is a prediction. A state's shares are as the DFT code divides it among the atoms, and another division would give other shares.", "zero_of_the_shifts": "The blank only adds HfO₂ to HfO₂, which should shift nothing, yet its vacuum step lies 0.26 ± 0.05 V from that of the stack with no layer, for an unknown cause. So the zero of these shifts is unsure by about that much, and those from the blank were mostly more negative than the measured ones.", "threshold_shift_of_all_cells_V": {"mean": -0.385, "standard_error": 0.079, "cells": 128, "mean_from_the_stack_with_no_layer": -0.121}, "r2SCAN": {"vacuum_step_hafnia_less_silica_eV": -1.225, "slab_gap_eV": 3.67, "highest_filled_state_shares": {"O": 0.94, "Si": 0.0, "Hf": 0.03, "Sc": 0.01, "Mg": 0.01}, "lowest_empty_state_shares": {"O": 0.46, "Si": 0.0, "Hf": 0.53, "Sc": 0.0, "Mg": 0.0}, "threshold_shift_V": -0.051, "largest_force_left_eV_per_angstrom": 0.098, "dopants": {"Mg": {"effective_coordination_number": 4.1, "oxygen_bond_angstrom": 1.979, "share_of_its_oxygens_on_Si": 0.73, "share_of_its_oxygens_on_Hf": 0.5}, "Sc": {"effective_coordination_number": 5.13, "oxygen_bond_angstrom": 2.097, "share_of_its_oxygens_on_Si": 0.55, "share_of_its_oxygens_on_Hf": 0.64}}, "Si_O_Si_bridges": 40, "oxygens_on_one_Si": 17, "O_O_bonds": 0}, "structure_from_the_learned_potentials": {"cell_angstrom": [10.5, 10.5, 28.0], "elements": "O O O O O O Si O Si Si Si O O O O O Si Si Si O O O O O O Si Si Si O O O Si O O O O Si O O O O Si O O O O Si Si O O Si Si O O Si O O O O O Si Si Si Si O O O Si O O O Si O O Hf O O Hf Hf Hf O O O Hf O O O O Hf O O O Hf O O Hf O O O O Hf O Hf O O Hf O O O O O O Hf Hf Hf O Hf Hf O O O Hf Hf O Hf O O O Hf O Hf O O O O O O O O Hf Hf O O Hf O Sc O Mg Mg O Sc Mg O Mg Mg O O O O Mg O", "tags": "01000110010010111010110110011101111010000110111101110000110000011010101022221112112112212212212122211122122221112211111112221112121121212122221111111111111111111", "positions_angstrom": [[2.609, 7.785, 8.189], [7.479, 4.465, 11.082], [5.663, 5.964, 8.406], [4.306, 8.141, 6.24], [8.296, 1.01, 6.077], [9.214, 6.523, 11.667], [9.378, 0.837, 12.153], [8.242, 5.737, 7.401], [5.286, 4.387, 8.34], [9.682, 6.158, 13.245], [10.488, 8.053, 6.355], [6.395, 3.799, 7.33], [5.193, 4.701, 12.596], [2.153, 3.563, 5.621], [5.283, 3.871, 9.89], [9.905, 9.385, 9.987], [2.528, 1.673, 9.892], [8.825, 5.439, 5.914], [1.292, 7.327, 8.986], [3.838, 4.085, 7.678], [3.918, 1.57, 9.038], [2.289, 5.439, 11.737], [0.274, 1.742, 5.91], [9.652, 1.966, 13.277], [4.018, 1.302, 13.802], [6.728, 1.001, 6.407], [0.624, 3.317, 6.155], [6.31, 3.036, 16.518], [7.892, 6.633, 9.647], [10.348, 1.234, 10.89], [6.477, 1.127, 8.035], [5.237, 0.578, 8.985], [0.588, 7.346, 12.964], [7.946, 0.935, 11.45], [5.975, 2.442, 12.066], [6.797, 8.0, 7.425], [0.756, 4.269, 9.196], [1.538, 8.068, 5.837], [9.853, 0.628, 8.105], [2.889, 5.972, 6.165], [6.051, 10.086, 5.984], [1.94, 6.941, 12.015], [1.6, 0.52, 9.263], [4.785, 4.361, 5.261], [2.875, 1.394, 11.449], [1.711, 3.17, 10.006], [2.62, 1.281, 13.042], [10.491, 0.263, 9.546], [9.567, 6.902, 5.617], [1.395, 5.718, 9.028], [6.4, 0.807, 11.869], [8.6, 5.487, 10.553], [9.976, 4.324, 5.585], [4.895, 9.647, 8.305], [7.15, 6.618, 8.218], [6.222, 2.207, 5.424], [5.653, 0.325, 10.512], [1.404, 7.73, 10.596], [7.487, 4.775, 5.152], [0.604, 3.731, 7.709], [3.409, 4.463, 6.144], [5.507, 8.925, 6.987], [6.265, 3.812, 5.71], [5.959, 3.954, 11.376], [1.688, 0.088, 13.614], [0.049, 7.833, 8.006], [9.574, 9.842, 12.861], [2.859, 7.511, 6.605], [9.837, 4.541, 10.001], [9.984, 9.557, 6.006], [5.947, 1.706, 15.631], [9.77, 0.587, 6.498], [8.925, 3.689, 20.834], [1.932, 8.94, 20.841], [7.176, 10.353, 21.32], [3.676, 1.294, 22.849], [0.155, 5.485, 19.132], [9.354, 9.171, 18.62], [1.575, 1.609, 18.688], [5.427, 2.44, 22.422], [8.252, 5.19, 13.571], [10.337, 3.238, 15.67], [3.681, 8.985, 22.8], [9.662, 9.117, 14.894], [3.901, 6.305, 15.803], [1.929, 6.218, 21.032], [7.178, 6.544, 22.844], [8.038, 7.771, 18.953], [7.177, 5.103, 21.318], [1.928, 3.69, 20.837], [9.26, 0.563, 15.382], [5.431, 3.687, 20.836], [3.677, 10.352, 21.323], [7.426, 4.411, 19.196], [8.927, 8.938, 20.838], [7.385, 6.064, 15.146], [0.179, 6.544, 22.846], [5.426, 0.966, 21.034], [7.178, 1.295, 22.844], [7.65, 2.502, 17.274], [0.256, 4.402, 17.315], [1.657, 5.78, 17.033], [8.927, 2.441, 22.419], [3.679, 3.735, 22.794], [6.495, 6.491, 17.047], [1.93, 7.689, 22.424], [1.928, 0.967, 21.033], [0.177, 1.295, 22.847], [3.68, 6.542, 22.844], [8.776, 9.046, 16.704], [3.145, 7.596, 12.884], [2.045, 3.292, 17.615], [0.178, 10.354, 21.322], [3.678, 5.103, 21.318], [7.99, 6.023, 18.251], [7.938, 0.365, 18.723], [0.505, 1.531, 15.001], [3.528, 4.624, 16.932], [0.115, 4.857, 13.389], [3.439, 5.399, 19.039], [0.735, 8.349, 18.219], [5.428, 7.69, 22.42], [1.928, 2.44, 22.422], [0.177, 8.986, 22.797], [4.97, 7.845, 16.468], [2.974, 0.223, 18.652], [1.307, 0.846, 16.764], [8.928, 0.964, 21.032], [1.947, 6.695, 18.822], [5.426, 8.938, 20.835], [2.222, 9.453, 17.198], [3.428, 7.975, 17.931], [5.428, 6.215, 21.029], [10.166, 2.766, 18.531], [7.175, 8.986, 22.794], [0.95, 8.892, 15.539], [7.178, 3.737, 22.796], [5.91, 7.166, 14.55], [0.175, 3.737, 22.793], [0.178, 5.105, 21.319], [8.928, 7.69, 22.423], [8.929, 6.217, 21.032], [0.149, 0.206, 19.266], [8.381, 2.455, 19.153], [1.736, 2.544, 13.55], [7.544, 0.33, 16.65], [3.609, 9.28, 15.61], [9.208, 3.634, 14.096], [1.36, 3.917, 12.278], [6.136, 9.535, 16.265], [5.073, 3.03, 14.038], [5.136, 10.5, 14.801], [9.028, 5.484, 16.651], [2.339, 8.815, 14.164], [4.314, 6.14, 13.778], [6.677, 4.092, 15.303], [6.209, 10.475, 13.182], [9.028, 7.25, 14.378], [3.744, 3.894, 15.058], [10.046, 8.404, 11.527], [5.184, 3.605, 17.476]]}, "structure_after_r2SCAN": {"cell_angstrom": [10.5, 10.5, 28.0], "elements": "O O O O O O Si O Si Si Si O O O O O Si Si Si O O O O O O Si Si Si O O O Si O O O O Si O O O O Si O O O O Si Si O O Si Si O O Si O O O O O Si Si Si Si O O O Si O O O Si O O Hf O O Hf Hf Hf O O O Hf O O O O Hf O O O Hf O O Hf O O O O Hf O Hf O O Hf O O O O O O Hf Hf Hf O Hf Hf O O O Hf Hf O Hf O O O Hf O Hf O O O O O O O O Hf Hf O O Hf O Sc O Mg Mg O Sc Mg O Mg Mg O O O O Mg O", "tags": "01000110010010111010110110011101111010000110111101110000110000011010101022221112112112212212212122211122122221112211111112221112121121212122221111111111111111111", "positions_angstrom": [[2.609, 7.785, 8.189], [7.532, 4.467, 11.004], [5.663, 5.964, 8.406], [4.306, 8.141, 6.24], [8.296, 1.01, 6.077], [9.315, 6.53, 11.6], [9.442, 0.864, 12.099], [8.242, 5.737, 7.401], [5.286, 4.387, 8.34], [9.754, 6.166, 13.186], [10.488, 8.053, 6.355], [6.395, 3.799, 7.33], [5.28, 4.701, 12.545], [2.153, 3.563, 5.621], [5.301, 3.851, 9.875], [10.027, 9.39, 9.966], [2.572, 1.701, 9.845], [8.825, 5.439, 5.914], [1.295, 7.334, 8.978], [3.838, 4.085, 7.678], [3.959, 1.591, 8.995], [2.348, 5.432, 11.704], [0.274, 1.742, 5.91], [9.694, 2.008, 13.212], [4.107, 1.326, 13.731], [6.728, 1.001, 6.407], [0.624, 3.317, 6.155], [6.455, 3.052, 16.434], [7.914, 6.659, 9.634], [10.425, 1.259, 10.85], [6.477, 1.127, 8.035], [5.25, 0.576, 8.977], [0.658, 7.346, 12.933], [8.024, 0.912, 11.358], [6.088, 2.445, 12.015], [6.797, 8.0, 7.425], [0.789, 4.277, 9.182], [1.538, 8.068, 5.837], [9.853, 0.628, 8.105], [2.889, 5.972, 6.165], [6.051, 10.086, 5.984], [2.006, 6.936, 11.979], [1.646, 0.565, 9.185], [4.785, 4.361, 5.261], [2.935, 1.397, 11.388], [1.767, 3.194, 9.978], [2.703, 1.299, 12.982], [10.556, 0.284, 9.514], [9.567, 6.902, 5.617], [1.409, 5.729, 9.006], [6.486, 0.807, 11.814], [8.648, 5.503, 10.51], [9.976, 4.324, 5.585], [4.895, 9.647, 8.305], [7.15, 6.618, 8.218], [6.222, 2.207, 5.424], [5.677, 0.324, 10.499], [1.454, 7.726, 10.582], [7.487, 4.775, 5.152], [0.604, 3.731, 7.709], [3.409, 4.463, 6.144], [5.507, 8.925, 6.987], [6.265, 3.812, 5.71], [6.03, 3.951, 11.327], [1.777, 0.1, 13.544], [0.049, 7.833, 8.006], [9.666, 9.88, 12.817], [2.859, 7.511, 6.605], [9.875, 4.537, 9.984], [9.984, 9.557, 6.006], [6.049, 1.727, 15.566], [9.77, 0.587, 6.498], [9.126, 3.748, 20.707], [2.133, 8.999, 20.714], [7.376, 10.412, 21.192], [3.876, 1.353, 22.721], [0.335, 5.51, 19.024], [9.49, 9.199, 18.532], [1.738, 1.662, 18.564], [5.628, 2.5, 22.295], [8.318, 5.213, 13.458], [10.441, 3.241, 15.602], [3.881, 9.044, 22.672], [9.763, 9.118, 14.829], [3.99, 6.366, 15.717], [2.129, 6.277, 20.904], [7.379, 6.603, 22.716], [8.19, 7.784, 18.872], [7.378, 5.162, 21.19], [2.128, 3.749, 20.709], [9.353, 0.571, 15.317], [5.631, 3.746, 20.708], [3.877, 10.412, 21.195], [7.623, 4.443, 19.069], [9.128, 8.996, 20.71], [7.455, 6.101, 15.028], [0.379, 6.603, 22.718], [5.626, 1.025, 20.906], [7.378, 1.354, 22.716], [7.778, 2.498, 17.198], [0.399, 4.453, 17.196], [1.799, 5.827, 16.917], [9.127, 2.5, 22.292], [3.879, 3.794, 22.666], [6.607, 6.537, 16.93], [2.13, 7.748, 22.296], [2.128, 1.026, 20.906], [0.377, 1.354, 22.719], [3.88, 6.601, 22.717], [8.891, 9.049, 16.63], [3.217, 7.598, 12.827], [2.192, 3.337, 17.475], [0.378, 10.413, 21.194], [3.878, 5.162, 21.19], [8.114, 6.062, 18.105], [8.088, 0.376, 18.656], [0.581, 1.542, 14.921], [3.667, 4.664, 16.822], [0.184, 4.872, 13.387], [3.62, 5.463, 18.904], [0.876, 8.382, 18.136], [5.629, 7.749, 22.292], [2.128, 2.499, 22.294], [0.377, 9.045, 22.67], [5.076, 7.887, 16.367], [3.147, 0.291, 18.519], [1.434, 0.883, 16.663], [9.128, 1.024, 20.904], [2.102, 6.733, 18.706], [5.626, 8.997, 20.707], [2.347, 9.501, 17.113], [3.563, 8.032, 17.841], [5.629, 6.274, 20.902], [10.324, 2.811, 18.414], [7.376, 9.045, 22.666], [1.047, 8.923, 15.472], [7.378, 3.796, 22.668], [5.982, 7.193, 14.444], [0.375, 3.796, 22.665], [0.378, 5.164, 21.191], [9.129, 7.749, 22.295], [9.129, 6.276, 20.904], [0.322, 0.252, 19.14], [8.56, 2.49, 19.055], [1.823, 2.562, 13.492], [7.651, 0.344, 16.577], [3.715, 9.324, 15.519], [9.242, 3.659, 14.083], [1.388, 3.924, 12.237], [6.252, 9.557, 16.173], [5.194, 3.032, 13.97], [5.233, 10.53, 14.731], [9.166, 5.522, 16.526], [2.434, 8.832, 14.097], [4.372, 6.126, 13.71], [6.85, 4.083, 15.208], [6.323, 10.485, 13.136], [9.082, 7.278, 14.288], [3.881, 3.968, 14.94], [10.115, 8.42, 11.509], [5.328, 3.656, 17.37]]}, "run_times": ["melt and quench of 2 cells with the learned potential PET-MAD, 64 runs (161 atoms): 1,972 to 5,791 s each on 4 vCPUs (AMD EPYC, Intel Xeon).", "r²SCAN relaxation, 128 runs (161 atoms): 85 to 767 s each on 16 vCPUs (AMD EPYC, Intel Xeon).", "HSE06 single point, 4 runs (161 atoms): 411 to 1,130 s each on 16 vCPUs (AMD EPYC, Intel Xeon)."]}